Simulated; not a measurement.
{"formula": "Pt3TeO8", "space_group": "P6_3mc", "property": "elastic stiffness", "method": {"name": "r²SCAN, from the stresses under strains of about 1% with the atoms relaxed, at 0 K", "program": "dft", "known_error": "In our tests of r²SCAN on semiconductors and insulators without moments, the bulk modulus was typically 6% from the measured one (167 crystals), and the shear modulus 4%, mostly too high (57). The strained cells have tetrahedra with Blöchl's correction."}, "notes": ["The constants are the independent ones, in Voigt's notation, with x along a and y in the plane of a and b.", "The first three moduli are a polycrystal's, as Hill's means of Reuss's and Voigt's bounds, and they give the sound speeds and the Debye temperature. The hydrostatic bulk modulus is a single crystal's, in the limit of zero pressure. The minimum conductivity is Cahill's estimate of what vibrations alone would carry in the same solid fully disordered, at high temperature, and isn't the crystal's.", "An elastically stable crystal can still have unstable vibrations.", "The values leave out spin–orbit coupling."], "caution": "Some of these results are doubtful; see the notes after them.", "values": {"bulk_modulus_GPa": 86.3, "shear_modulus_GPa": 29.8, "young_modulus_GPa": 80.2, "poisson_ratio": 0.35, "elastically_stable": true, "elastic_constants_GPa": {"C11": 216, "C12": 167, "C13": 66.2, "C33": 53.6, "C44": 40.2}, "density_g_per_cm3": 9.12, "hydrostatic_bulk_modulus_GPa": 52.2, "bulk_modulus_bounds_GPa": [52.2, 120], "shear_modulus_bounds_GPa": [26.1, 33.5], "universal_anisotropy_index": 2.7, "bulk_over_shear_modulus": 2.9, "young_moduli_along_x_y_z_GPa": [80.9, 80.9, 30.7], "linear_compressibilities_along_x_y_z_per_TPa": [-1.07, -1.07, 21.3], "longitudinal_sound_speed_km_per_s": 3.72, "transverse_sound_speed_km_per_s": 1.81, "mean_sound_speed_km_per_s": 2.03, "debye_temperature_K": 259, "minimum_lattice_thermal_conductivity_W_per_m_K": 0.75}, "structure": {"cell": {"a": 6.279, "c": 8.968}, "sites": [["Pt", "6c", 0.1662, 0.8338, 0], ["Te", "2b", "1/3", "2/3", 0.2928], ["O", "2a", 0, 0, 0.1033], ["O", "2b", "1/3", "2/3", 0.896], ["O", "6c", 0.144, 0.856, 0.3797], ["O", "6c", 0.4748, 0.5252, 0.1276]], "relaxed_in": "r²SCAN", "starting_structure": "a calculated one from the Alexandria database"}, "ground_state": {"method": "r²SCAN", "program": "dft", "energy_above_hull_meV_per_atom": 129, "magnetic_order": "none"}, "notes_on_the_results": {"notes": ["The crystal is so anisotropic that its polycrystal's bulk modulus, and what follows from that, is only a rough guide.", "The remaining notes are on the crystal's structure and ground state.", "In r²SCAN, a gap as narrow as this crystal's is often half the real one, or less."]}, "run_times": {"this_property": ["r²SCAN relaxation in a fixed cell for the elastic constants, 5 runs (24 atoms, 968 k-points): from 25 s (4 steps) to 3.3 min (8 steps) on 16 vCPUs, summing to 6.5 min.", "r²SCAN single point for the elastic constants (24 atoms, 968 k-points): 17 s on 16 vCPUs (AMD EPYC).", "Together these used 1.8 vCPU-hours."]}}